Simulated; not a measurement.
{"formula": "YVFe11", "space_group": "Imm2", "property": "magnetic moments under pressure", "method": {"name": "r²SCAN, from cells of slightly less and more volume with the shape and atoms relaxed, at 0 K", "program": "dft", "known_error": "In our tests of r²SCAN on three strongly magnetic metals, the net moment's fall with pressure was within 12% of the measured one in two of them, but three times too small in YFe₂, and in 29 crystals whose d ln m/d ln V was 1 or more, another meta-GGA found no magnetic order in half, and typically differed by a factor of two in the rest."}, "notes": ["The remaining notes are on the crystal's structure and ground state.", "r²SCAN puts the magnetic metals Cr, Fe and Co too low in energy beside many of their compounds, so one that has been made can seem unstable, most of all where that element is among its competing phases.", "r²SCAN can give a metal moments that are too large, or that the real one lacks, and can choose the wrong order."], "values": {"log_moment_slope_with_log_volume": 0.69, "hydrostatic_bulk_modulus_GPa": 142}, "structure": {"cell": {"a": 4.804, "b": 8.451, "c": 8.524}, "sites": [["Y", "2a", 0, 0, 0], ["V", "2a", 0, 0, 0.3712], ["Fe", "2a", 0, 0, 0.645], ["Fe", "2b", 0, 0.5, 0.2743], ["Fe", "2b", 0, 0.5, 0.7352], ["Fe", "4d", 0, 0.288, 0.5081], ["Fe", "4d", 0, 0.3561, 0.0082], ["Fe", "8e", 0.2513, 0.2511, 0.2555]], "relaxed_in": "r²SCAN", "starting_structure": "a calculated one from the Materials Project"}, "ground_state": {"method": "r²SCAN", "program": "dft", "energy_above_hull_meV_per_atom": 27, "magnetic_order": "ferrimagnetic"}, "notes_on_the_results": {"notes": ["With 2% less and more volume (steps of 0.02 in ln V), and the shape and atoms relaxed, in the same magnetic order, the pressure changes by +2.98 and −2.71 GPa, which is a bulk modulus of 142 GPa. Each 1% of volume changes a by 0.33%, b by 0.34% and c by 0.33%.", "The integral of the spin density's size, which is 2.72 μB per atom, changes by −1.40% when squeezed and by +1.37% when stretched, so d ln m/d ln V is 0.69. The net moment changes by −0.214 and +0.216 μB per formula unit."]}, "run_times": {"this_property": ["r²SCAN relaxation in a fixed cell, 6 runs (13 atoms, 500 k-points, spin-polarised): from 84 s (3 steps) to 3.0 min (4 steps) on 16 vCPUs (Intel Xeon), summing to 13 min."]}}